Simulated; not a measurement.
{"formula": "KAsO3", "space_group": "P2_12_12_1", "property": "refractive index and optical absorption", "method": {"name": "r²SCAN by independent particles, moved to HSE06's gap, without excitons, local fields, phonons or spin–orbit coupling", "program": "dft", "known_error": "In our tests on 54 crystals with direct gaps over 1.2 eV, it missed the refractive index measured below the gap by 3% on average, while Abbe numbers were about a quarter too high, and absorption near the edge was often only half the measured."}, "notes": ["The remaining notes are on the crystal's structure and ground state.", "A real form can lie above another if it is made at high pressure or temperature. DFT can also misrank two forms, as r²SCAN puts rutile above anatase, and hcp Co above bcc.", "The gap in r²SCAN is typically 20 to 30% too narrow, by our tests."], "values": {"refractive_index_at_long_wavelengths": 1.59, "electronic_permittivity": 2.54, "refractive_index_at_589_nm": 1.61, "refractive_index_at_589_nm_by_polarisation": {"along a": 1.58, "along b": 1.65, "along c": 1.61}, "birefringence_at_long_wavelengths": 0.067, "birefringence_at_589_nm": 0.069, "abbe_number": 49, "onset_of_direct_absorption_at_1_per_μm_eV": 5.95, "onset_above_band_gap_eV": 0.55, "onset_of_direct_absorption_at_10_per_μm_eV": 6.44, "direct_absorption_at_589_nm_per_μm": 0, "efficiency_of_an_ideal_solar_cell_0.5_μm_thick_by_direct_absorption_percent": 0.0}, "structure": {"cell": {"a": 4.601, "b": 5.917, "c": 12.908}, "sites": [["K", "4a", 0.2109, 0.1836, 0.141], ["As", "4a", 0.1623, 0.809, 0.922], ["O", "4a", 0.2117, 0.2794, 0.5459], ["O", "4a", 0.2218, 0.0802, 0.9081], ["O", "4a", 0.2314, 0.6216, 0.832]], "relaxed_in": "r²SCAN", "starting_structure": "a calculated one from the Materials Project"}, "ground_state": {"method": "r²SCAN", "program": "dft", "energy_above_hull_meV_per_atom": 10, "magnetic_order": "none"}, "notes_on_the_results": {"notes": ["Every transition is moved up by 1.22 eV, which makes the least direct gap 5.46 eV, as in HSE06. The band gap in HSE06 is 5.40 eV, and without phonons nothing is absorbed between the two.", "The transition across r²SCAN's least direct gap, at Γ, is weak: its Kane energy 2|p|²/m is 0.16 eV, as a mean over polarisations (0.00 along a, 0.49 along b and 0.00 along c). The first transition at that point whose mean Kane energy is 1 eV or more lies 0.49 eV higher.", "Direct absorption that is under 1 per μm, but can still matter in a thick piece, begins at the least direct gap of 5.46 eV.", "Some polarisation reaches 1 per μm at 5.91 eV, and at 6.02 eV all of them do, a spread of 0.11 eV. By axis, it is first reached at 5.94 eV along a, 5.91 eV along b and 6.02 eV along c.", "Up to 12 eV, the mean ε₂, smoothed by 0.1 eV, has peaks of 1.9 at 8.1 eV, 2.1 at 9.3 eV and 3.2 at 11.0 eV.", "The onsets share the error of HSE06's gap. In our tests on crystals other than halides to which it gave 4 to 6 eV, HSE06 missed 14 measured band gaps by 0.4 eV on average, nearly always too narrow, and 28 edges of absorption by as much, either way.", "The remaining notes are on the crystal's structure and ground state.", "The crystal lies 10 meV per atom above another structure of this formula, a measured one (COD 4511758) in space group Pbcn."]}, "run_times": {"this_property": ["HSE06 single point with band energies (20 atoms, 18 k-points, bands at 7 k-points): 43 s on 16 vCPUs (AMD EPYC).", "r²SCAN single point with independent-particle optics (20 atoms, 48 k-points, 24-point k-mesh for the optics, 155 bands, k·p interpolation between the k-points): 71 s on 4 vCPUs (AMD EPYC).", "r²SCAN single point with independent-particle optics (20 atoms, 48 k-points, 1 k-point for the optics, 39 empty bands): 32 s on 4 vCPUs (AMD EPYC).", "Together these used 18 vCPU-minutes."]}}